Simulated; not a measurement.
{"formula": "BaSnO3", "space_group": "Pm-3m", "property": "the gap and the moments in a hybrid functional", "method": {"name": "a hybrid functional, starting from the crystal as relaxed in r²SCAN", "program": "dft", "settings": {"hybrid": "r2SCAN0"}, "run_in": "r²SCAN0", "as_run": ["The DFT code calculated the crystal as relaxed in r²SCAN, with no atom moved, in r²SCAN0, which has 25% exact exchange at every range, with the rest of exchange and correlation from r²SCAN."], "in_general": "Bands and any moments are made self-consistent in the hybrid from the ground state's magnetic order, with atoms held and without spin–orbit coupling. The less a crystal screens, the more exact exchange it needs. In our tests against 125 nonmagnetic solids' measured gaps, HSE06 was mostly nearer where PBE0 gave under 5 eV, which averaged 0.5 too wide. PBE0 was nearer above. Beyond 6.5 eV both fell short. The DFT code gives the levels and the moments, and our own scripts find the band edges among them."}, "notes": ["The DFT code calculated the crystal as relaxed in r²SCAN, with no atom moved, in r²SCAN0, which has 25% exact exchange at every range, with the rest of exchange and correlation from r²SCAN."], "structure": {"cell": {"a": 4.131}, "sites": [["Ba", "1a", 0, 0, 0], ["Sn", "1b", 0.5, 0.5, 0.5], ["O", "3c", 0, 0.5, 0.5]], "relaxed_in": "r²SCAN", "starting_structure": "a measured one from the Crystallography Open Database"}, "values": {"band_gap_by_r²SCAN0_in_eV": 3.74}, "notes_on_the_results": {"notes": ["Band gap (r²SCAN0): 3.74 eV, indirect, from R to Γ. The least direct gap is 4.17 eV, at Γ. r²SCAN's own gap is 1.56 eV, and its least direct gap is 2.04 eV."]}, "run_times": {"this_calculation": ["r²SCAN0 single point (5 atoms, 128 k-points): 6 s on 16 vCPUs (Intel Xeon)."]}}